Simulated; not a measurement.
{"formula": "Rb5Au3O2", "space_group": "Pbam", "property": "spin–orbit splittings at the band edges", "method": {"name": "r²SCAN with spin–orbit coupling", "program": "dft", "known_error": "In our tests on 11 semiconductors with no atom heavier than tellurium, r²SCAN's split-off energies were typically 5% under the measured ones (in Carrier and Wei, arXiv:cond-mat/0403409), while its gaps are usually too narrow, and its spin splittings have had only one test against measurement (Sakano et al., arXiv:1205.3005)."}, "notes": ["The bands, and so the gap, were made self-consistent with spin–orbit coupling, with no atom moved.", "The crystal has an inversion, which with time reversal keeps every level twofold, so no band's spins are split.", "Coordinates of k are in the reciprocal axes of the conventional cell.", "The remaining notes are on the crystal's structure and ground state.", "In our tests on compounds of Rh, Ir, Pd, Pt or Au with oxygen or a halogen, the gap in r²SCAN+rVV10 was typically 30 to 50% narrower than HSE06's, which may itself be too wide.", "With spin–orbit coupling a gap in r²SCAN+rVV10 is usually too narrow, so it needn't be nearer the real one than the gap without."], "caution": "Some of these results are doubtful; see the notes after them.", "values": {"r²SCAN_gap_without_the_coupling_eV": 1.17, "r²SCAN_gap_with_the_coupling_eV": 0.99, "valence_top_at": "near k = (0.42, 0, 0)", "conduction_bottom_at": "near k = (0.42, 0, 0)", "valence_spin_splitting_meV": 0, "valence_spin_splitting_coefficient_α_eV_Å": 0, "conduction_spin_splitting_meV": 0, "conduction_spin_splitting_coefficient_α_eV_Å": 0}, "structure": {"cell": {"a": 7.267, "b": 14.175, "c": 5.615}, "sites": [["Rb", "2a", 0, 0, 0], ["Rb", "4g", 0.1113, 0.2642, 0], ["Rb", "4h", 0.1728, 0.6037, 0.5], ["Au", "2c", 0, 0.5, 0], ["Au", "4h", 0.1538, 0.8575, 0.5], ["O", "4g", 0.1773, 0.609, 0]], "relaxed_in": "r²SCAN+rVV10", "starting_structure": "a measured one from the Crystallography Open Database"}, "ground_state": {"method": "r²SCAN+rVV10", "program": "dft", "energy_above_hull_meV_per_atom": 12, "magnetic_order": "none"}, "notes_on_the_results": {"notes": ["Without the coupling, the valence edge at Γ has three levels within 172 meV. With it, the second pair of levels there lies 56 meV lower than the first, and the third 271 meV lower. The closest fit to one threefold level has a split-off energy of 204 meV. That doesn't count as a value, since without the coupling another level lies only 168 meV beyond them, and may be among those pairs.", "Without the coupling, the conduction edge isn't a threefold level that lies clear of the other bands, so it gets no split-off energy."]}, "run_times": {"this_property": ["r²SCAN single point, 2 runs (20 atoms): 21 s (18 k-points) and 40 s (64 k-points) on 4 vCPUs (AMD EPYC).", "r²SCAN single point with band energies, 3 runs (20 atoms, 18 k-points): from 12 s (bands at 22 k-points) to 19 s (bands at 65 k-points) on 16 vCPUs (AMD EPYC), summing to 46 s.", "r²SCAN+SOC single point with band energies (20 atoms, 18 k-points, with a search for the band edges over many further k-points): 34 s on 16 vCPUs (AMD EPYC).", "Together these used 25 vCPU-minutes."]}}